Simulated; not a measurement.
{"formula": "Ca(N3)2", "space_group": "Fddd", "property": "point defect", "of": {"defect": "interstitial H"}, "method": {"name": "r²SCAN supercell at one k-point, searched from several starting structures in PBEsol, corrected for its size, and set against HSE06's band edges", "program": "VASP 6.6.1, with our DFT code for the band edges and the permittivity, and pydefect 0.10.1 for the correction", "known_error": "Hydrogen's levels were 0.07 eV from measured ones on average in eight semiconductors, though in wide gaps it came out deep where a shallow state is also seen; formation energies were 0.5 eV off for Schottky and Frenkel pairs, nearly all in halides, and a like calculation of neutral oxygen vacancies was 0.8 eV off."}, "notes": ["Charges from +1 to −1 were calculated, in a supercell of 56 atoms whose images lie 9.9 Å apart. There, at one mean-value k-point, away from Γ, VASP relaxed 13 defect structures with PBEsol, and then, with r²SCAN, the best at each charge that the defect held. A relaxation stops, often at its first step in the second functional, once it is predicted to gain under 4 meV more in the first or 8 meV in the second, and that gain is counted. One that runs out of steps may have up to 50 meV left. The size correction (after Kumagai and Oba) uses a static permittivity of 5.1 to 9.6 by axis.", "Only its likeliest places were calculated, so a lower one may have been missed. Only the nearest neighbours are listed, so longer bonds may be left out. HSE06 often makes so wide a gap too narrow, by a few tenths of an eV or, in the widest, by over 2 eV, so levels may lie further from one edge or both than is given, and one just inside the true gap may be missed. The edges' error also passes into the formation energies of charged states, and of those with a shallow or localised carrier.", "The remaining notes are on the crystal's structure and ground state.", "r²SCAN makes azides too stable beside N₂. So an azide can seem stable though the real one would release energy by giving off N₂.", "The gap in r²SCAN is typically 20 to 30% too narrow, by our tests."], "caution": "Some of these results are doubtful; see the notes after them.", "structure": {"origin_choice": 2, "cell": {"a": 5.909, "b": 11.049, "c": 11.28}, "sites": [["Ca", "8a", 0.125, 0.125, 0.125], ["N", "16g", 0.125, 0.125, 0.4994], ["N", "32h", 0.0261, 0.3065, 0.9986]], "relaxed_in": "r²SCAN", "starting_structure": "a calculated one from the Materials Project"}, "values": {"host_band_gap_eV": 4.77, "stable_charges": [1, 0, -1], "transition_levels": [{"charges": "+1/0", "above_valence_band_eV": 2.12, "below_conduction_band_eV": 2.65}, {"charges": "0/-1", "above_valence_band_eV": 3.25, "below_conduction_band_eV": 1.51}], "formation_energy_with_fermi_level_at_valence_band_top_eV": {"+1": -0.26, "0": 1.86, "-1": 5.12}, "formation_energy_with_fermi_level_in_mid_gap_eV": 1.86, "growth_for_these_energies": {"chemical_potentials_from_elements_at_0_K_eV": {"H": -0.84}, "in_equilibrium_with": ["the phases into which the crystal would decompose, in its place", "solid CaN₂ from the Materials Project", "solid CaNH (structure by analogy)"]}, "unpaired_electrons": {"+1": 0, "0": 1, "-1": 0}, "capture_of_a_carrier": {"charge_before": 1, "captures": "electron", "zero_phonon_line_eV": 2.65, "relaxation_energy_eV": 1.95, "mean_phonon_energy_meV": null, "huang_rhys_factor": null, "classical_barrier_to_nonradiative_capture_eV": null, "emission_peak_if_radiative_eV": null, "emission_width_at_300_K_eV": null}}, "ground_state": {"method": "r²SCAN", "program": "our DFT code", "energy_above_hull_meV_per_atom": 86, "magnetic_order": "none"}, "notes_on_the_results": {"notes": ["Aligned by the mean electrostatic potential, HSE06's valence-band top lies 0.45 eV below r²SCAN's, and its conduction-band bottom 0.38 eV above r²SCAN's, whose gap is 3.93 eV with the supercell's settings. Unless it is said below, a deep level stays put while those edges move, so its depth changes by that edge's shift.", "At a charge of +1, it has 2 N at 1.21 to 1.36 Å. At a charge of 0, with one unpaired electron and 82% of the atoms' spin on two N, it has 1 N at 1.03 Å. At a charge of −1, it has 1 N at 1.04 Å.", "By these energies the crystal can't form from N₂ at 1000 K and 1 bar (−1.03 eV for N), so, of the growths that its competing phases allow, the one that needs the least of that gas is taken, whether or not it is the best. These energies put the crystal 77 meV per atom above its competing phases of other formulas, so it is taken as level with them, which narrows the chemical potentials' range or fixes them. From H₂ gas at 1000 K and 1 bar, whatever else that would form, H⁺ costs −0.38 eV with the Fermi level at the valence-band top.", "At a charge of +1 the defect can capture an electron from the conduction-band bottom, which frees 2.65 eV. The atoms then rearrange, by 6.2 amu^½ Å in mass-weighted distance, and give 1.95 eV to phonons, so the emission peaks at 0.70 eV. Of that relaxation, 0.38 eV is the correction for the cell's size, mostly for the ions' polarisation beyond it. The motion and its forces are only those within the cell. An atom moves by 1.5 Å or more, so that distance is too long if a like site lies nearer. By the forces that set off that motion, the phonons' mean energy is 57 meV, and so the Huang–Rhys factor is 34. That makes the band 0.78 eV wide at half its height in the cold, and 0.88 eV at 300 K. The two states' parabolas cross 0.06 eV up, which is the classical barrier to capture without light. Any error in HSE06's gap passes into these energies. One pair of parabolas doesn't describe so long a move, so the phonons' energy, the Huang–Rhys factor and the barrier can't be trusted. By these energies so much of what the capture frees goes to phonons that it would hardly give light, so its peak and width are only for information. The electron is taken from its band's edge, though by this method it first traps itself in this crystal, by 0.86 eV, which would lower the zero-phonon line by as much. In our tests in GaN, this method's emission peaks were 0.15 to 0.9 eV too low.", "With the Fermi level less than 0.26 eV above the valence-band top its energy is below zero, so it would form until it had pushed the Fermi level back. No growth is in equilibrium with so unstable a crystal. Its own atoms' chemical potentials are on average 0.08 eV higher than those that are used, and one element's may be many times that, which would shift the formation energies, but not the levels.", "The remaining notes are on the crystal's structure and ground state.", "Learned potentials relaxed some other structures of this formula and put them higher, and DFT didn't calculate them, so one may still be lower."]}, "run_times": {"this_property": ["Our DFT code, r²SCAN single point (14 atoms, 45 k-points): 6 s on 4 vCPUs (Intel Xeon Platinum 8259CL).", "Our DFT code, HSE06 single point with band energies (14 atoms, 45 k-points, bands at 4 k-points): 38 s on 16 vCPUs (AMD EPYC).", "Our DFT code, r²SCAN single point with band energies (14 atoms, 5×5×5 k-mesh, bands at 4 k-points): 9 s on 4 vCPUs (AMD EPYC).", "Our DFT code, r²SCAN DFPT Γ-point phonons, permittivity and Born charges with their ground state (14 atoms, 45 k-points, further k-points of its own for the field's response): 15 s on 16 vCPUs (AMD EPYC).", "pydefect, finite-size charge corrections, 14 runs: 2 to 3 s each on 4 vCPUs (AMD EPYC), summing to 40 s.", "Its runs, timed or not, include those on the perfect crystal, and any on an element, but not those behind its hull of competing phases."]}}